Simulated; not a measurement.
{"what": "The passage of one Cl atom through monolayer h-BN with a single B vacancy.", "series": ["Non-metal atoms through monolayer h-BN with a single B vacancy (the atom changes)", "Cl atoms through openings in monolayer h-BN (the opening changes)"], "method": "Plane-wave PAW DFT in VASP 6.6.1, with Gaussian smearing of 0.01 eV, and a correction of the energy for the cell's dipole. Structures, and every value that names no other method, are from r²SCAN+rVV10 on Γ alone, at its own lattice constant. Structures, paths and vibrations are on quicker settings (450 eV, coarser grids and softer datasets), and the values under energies are single points at 500 eV. At each minimum and top the next lower total moment was tried too. So was the next higher, if the free guest and the empty sheet have that much, if moments were opposed, or if the gap for turning a spin was under 1.2 eV. Where a low-lying state had two or more unpaired electrons on separate atoms, one start with those opposed was tried as well. The values of HSE06+D3(BJ), rev-vdW-DF2, RPBE+D3(0) are single points at those structures, from r²SCAN+rVV10's lowest spin state and any of another total within 0.4 eV, and not their own minima or saddles. D3 is added by the library dftd3, with no three-body term. The periodic cell is neutral, with one guest, and the sheet free-standing, with no substrate or field. Spin is collinear, with no spin–orbit coupling. Energies are static, with no zero-point or thermal terms, except where they say so.", "search": "The learned potential PET-MAD-S 1.6 proposed the structures: it dropped the atom on up to ten spots of each face (or of one, where they're alike) and put it at 16 random places in the sheet, all within 2.3 Å of the defect's middle, and relaxed 4 ways through, of which 1 had its minima relaxed in DFT. The minima and tops given here were then relaxed in r²SCAN+rVV10, with every atom free and the cell fixed, by our own optimiser. A hop's images were roughly relaxed across it, each with a spring to its proposed place, and its saddle was then converged with no spring. A saddle's order was tested only in the guest's own vibrations. The atom was also dropped into the widest channel in r²SCAN+rVV10 itself, and straight over the potential's best landing if that lay within the sheet and no other drop had reached it. The path is the lowest over all those hops, which may be joined through copies by symmetry. Hops that looked far lower than the highest weren't climbed. No path was tried on which the atom stays behind in place of one of the sheet's, or carries one away, so a lower route may exist.", "lab_check": "This kind missed its only measured barrier: r²SCAN+rVV10 gives 4.2 eV for H through flat graphene, four times the 1.0 eV that one lab infers for it (Sun et al., arXiv:1912.09220), perhaps of another process. H's binding to graphene is within 3% of a value inferred from its lifetime on graphite, and Si's bond in graphene's vacancy within 4% of its imaged length. Six of seven observed sites or moments are right. The exception is H on h-BN, which is seen on B in a thin film, and here rests unbonded. Nothing is checked for the chalcogenides, or for a barrier at a defect.", "known_errors": "The search can miss a lower path or minimum. Two random cases that were searched again, harder and from another seed, gave the same within 1 meV, which is too few to say how often. The cell's size is still untested for atoms. The other functionals are at the main one's lattice constant, so part of their spread is strain. In graphene and h-BN, RPBE gains about 0.8 eV for each Å by which the sheet's bonds lengthen in all, which can be most of a low barrier, and rev-vdW-DF2 a third of that. ", "definitions": "A minimum counts if the guest has pulled none of the sheet's atoms from its place and lies within 3.1 Å of the defect's axis, or else only where no other was found. A landing is the lowest such one that an atom dropped from that side relaxed into, which can lie within the sheet, or any lower one on the paths at over 0.5 Å from the middle on that side, if the way from there has the same top. A barrier is the path's top over that landing, so it leaves out the energy to get away again afterwards. The binding energy is the free atom's and the empty sheet's, less that of the deepest minimum that counts, which needn't lie on the path. A height is over the sheet's middle plane, as that lies about the atom. ", "empty_sheet": {"cell": "N36B35", "lattice_constant_A": 2.498, "faces_are_alike": true, "widest_straight_channel_radius_to_the_nuclei_A": 1.55, "buckling_A": 0.58, "cell_moment_muB": {"r²SCAN+rVV10": 1.0, "HSE06+D3(BJ)": 1.0, "rev-vdW-DF2": 1.0, "RPBE+D3(0)": 1.0}, "largest_opposed_moments_in_the_atoms'_spheres_muB": {"r²SCAN+rVV10": [0.61, -0.55], "HSE06+D3(BJ)": [0.62, -0.57], "rev-vdW-DF2": [0.52, -0.38], "RPBE+D3(0)": [0.53, -0.42]}, "gap_between_the_cells_levels_at_Γ_eV": {"r²SCAN+rVV10": 1.27, "HSE06+D3(BJ)": 2.17}, "about": "It was relaxed from the lowest form that an earlier search, in our DFT code, had found from starts near the plain cut. One whose atoms have hopped to other sites could be lower.", "largest_move_as_the_opening_relaxed_A": 0.33}, "free_atom_moment_muB": {"r²SCAN+rVV10": 1.0, "HSE06+D3(BJ)": 1.0, "rev-vdW-DF2": 1.0, "RPBE+D3(0)": 1.0}, "energies": {"barrier_from_above_eV": {"r²SCAN+rVV10": 2.37, "HSE06+D3(BJ)": 2.34, "rev-vdW-DF2": 1.83, "RPBE+D3(0)": 2.12}, "binding_energy_eV": {"r²SCAN+rVV10": 2.4, "HSE06+D3(BJ)": 2.52, "rev-vdW-DF2": 2.61, "RPBE+D3(0)": 2.43}, "top_over_the_free_atom_eV": {"r²SCAN+rVV10": -0.02, "HSE06+D3(BJ)": -0.17, "rev-vdW-DF2": -0.78, "RPBE+D3(0)": -0.31}, "deepest_minimum_over_half_a_molecule_of_Cl₂_eV": {"r²SCAN+rVV10": -1.11, "HSE06+D3(BJ)": -1.2, "rev-vdW-DF2": -1.2, "RPBE+D3(0)": -1.13}, "top_over_half_a_molecule_of_Cl₂_eV": {"r²SCAN+rVV10": 1.26, "HSE06+D3(BJ)": 1.14, "rev-vdW-DF2": 0.64, "RPBE+D3(0)": 0.99}, "deepest_minimum_over_an_adatom_on_the_perfect_sheet_eV": {"r²SCAN+rVV10": -1.76, "HSE06+D3(BJ)": -2.02, "rev-vdW-DF2": -1.87, "RPBE+D3(0)": -1.81}, "top_over_an_adatom_on_the_perfect_sheet_eV": {"r²SCAN+rVV10": 0.61, "HSE06+D3(BJ)": 0.33, "rev-vdW-DF2": -0.04, "RPBE+D3(0)": 0.31}}, "agreement": {"barrier_from_above": "The 4 functionals span 0.54 eV (23% of r²SCAN+rVV10's value), and agree on the sign.", "binding_energy": "The 4 functionals span 0.21 eV (9% of r²SCAN+rVV10's value), and agree on the sign.", "top_over_the_free_atom": "The 4 functionals span 0.76 eV (3800% of r²SCAN+rVV10's value), and agree on the sign."}, "the_guest's_vibrations_per_cm": {"about": "Harmonic, and negative where imaginary. The sheet is held still, so the top's lowest, which is taken as the one along the path, can be real. Those under about 100, or 200 for H, are within the noise.", "at_the_landing_from_above": [111, 170, 416], "at_the_top": [-178, 347, 438]}, "what_zero_point_energy_would_add_to_the_barrier_eV": 0.01, "rates": {"about": "Passages a second of an atom at the upper landing, by harmonic transition-state theory with no tunnelling: the prefactor times exp(−barrier/kT). The prefactor has only the guest's own vibrations and zero-point energy, with the sheet held still and soft or imaginary modes taken as at least 50 cm⁻¹, so it's rough, by a factor of ten or more. It leaves out getting away on the far side, and the atom's leaving, pairing or etching the sheet by easier ways.", "at_25_C": {"log10_of_the_prefactor_per_s": 12.1, "log10_of_the_rate_per_s": {"r²SCAN+rVV10": -27.9, "HSE06+D3(BJ)": -27.4, "rev-vdW-DF2": -18.8, "RPBE+D3(0)": -23.7}, "spread_in_decades": 9.1}, "at_400_C": {"log10_of_the_prefactor_per_s": 12.2, "log10_of_the_rate_per_s": {"r²SCAN+rVV10": -5.6, "HSE06+D3(BJ)": -5.3, "rev-vdW-DF2": -1.5, "RPBE+D3(0)": -3.7}, "spread_in_decades": 4.0}}, "landing_from_above": {"height_A": 1.85, "nearest_neighbours_A": {"N": [1.71]}, "moment_in_the_guest's_paw_sphere_muB": 0.0, "guest_bader_charge_e": 0.05, "largest_move_of_a_sheet_atom_A": 0.84, "cell_moment_muB": 0, "largest_opposed_moments_in_the_atoms'_spheres_muB": {"r²SCAN+rVV10": [0.6, -0.6], "HSE06+D3(BJ)": [0.62, -0.62], "rev-vdW-DF2": [0.52, -0.52], "RPBE+D3(0)": [0.53, -0.53]}, "gap_between_the_cells_levels_at_Γ_eV": {"r²SCAN+rVV10": 1.75, "HSE06+D3(BJ)": 2.76}}, "top_of_the_path": {"height_A": 0.6, "nearest_neighbours_A": {"N": [1.69, 1.83]}, "moment_in_the_guest's_paw_sphere_muB": 0.0, "guest_bader_charge_e": 0.52, "largest_move_of_a_sheet_atom_A": 0.81, "cell_moment_muB": 0, "gap_between_the_cells_levels_at_Γ_eV": {"r²SCAN+rVV10": 1.69, "HSE06+D3(BJ)": 2.58}, "energy_of_deforming_the_sheet_alone_eV": 1.24}, "path": {"about": "From above to below, in r²SCAN+rVV10 on the quicker settings. Energies count from the landing from above, and the images' include the smearing's entropy. Images are only roughly relaxed, on springs, and can lie a few per cent over a saddle. Of two humps in a hop that mirror each other only one was climbed.", "steps": [{"minimum_eV": 0.0, "height_A": 1.85, "nearest_neighbours_A": {"N": [1.71]}}, {"hop": "not climbed, as it looked far lower than the highest"}, {"minimum_eV": 0.54, "height_A": 1.24, "nearest_neighbours_A": {"N": [1.66, 1.66]}}, {"hop": "climbed", "top_eV": 2.34, "images_height_A": [1.24, 1.05, 0.68, 0.6, -0.0], "images_eV": [0.54, 0.8, 1.91, 2.34, 2.05], "images_cell_moment_muB": [0.0, 0.0, 0.0, 0.0, 0.0]}, {"minimum_eV": 2.05, "height_A": -0.0, "nearest_neighbours_A": {"N": [1.68]}}, {"hop": "a copy of another by symmetry", "top_eV": 2.34, "images_height_A": [0.0, -0.6, -0.68, -1.05, -1.24], "images_eV": [2.05, 2.34, 1.91, 0.8, 0.54], "images_cell_moment_muB": [0.0, 0.0, 0.0, 0.0, 0.0]}, {"minimum_eV": 0.54, "height_A": -1.24, "nearest_neighbours_A": {"N": [1.66, 1.66]}}, {"hop": "not climbed, as it looked far lower than the highest"}, {"minimum_eV": 0.0, "height_A": -1.85, "nearest_neighbours_A": {"N": [1.71]}}], "crosses_this_far_from_the_axis_A": 0.1}, "structures": {"about": "Cartesian positions in Å, from r²SCAN+rVV10, of the guest and then of 24 of the sheet's atoms about its way.", "cell": [[14.99, 0.0, 0.0], [-7.495, 12.982, 0.0], [0.0, 0.0, 14.0]], "empty": ["N 1.34 -0.77 -0.01", "B -1.26 2.15 0.11", "N 0.02 1.58 0.28", "N -1.25 3.61 0.11", "B 1.22 -2.18 0.00", "N 2.49 -2.88 0.02", "B 2.49 0.03 -0.01", "N 3.75 -0.72 -0.02", "B 1.28 2.18 0.11", "N 2.52 1.46 0.01", "B 0.00 4.33 0.10", "N 1.26 3.63 0.10", "B 3.74 -2.16 0.00", "B 3.76 2.18 -0.01", "N -3.75 -0.73 -0.11", "B -3.75 -2.17 -0.10", "N -2.51 -2.90 -0.10", "B -2.50 0.01 -0.12", "N -1.36 -0.81 -0.30", "B -3.75 2.16 0.00", "N -2.50 1.44 -0.01", "B 0.00 -4.34 0.01", "B -1.25 -2.20 -0.12", "N -0.01 -2.91 -0.02"], "landing_from_above": ["Cl 0.27 -0.16 1.94", "N 1.40 -0.81 0.83", "B -1.26 2.17 -0.26", "N 0.02 1.58 -0.42", "N -1.25 3.62 -0.20", "B 1.27 -2.19 0.43", "N 2.50 -2.89 0.17", "B 2.53 0.00 0.43", "N 3.75 -0.73 0.17", "B 1.26 2.14 -0.01", "N 2.49 1.43 0.28", "B 0.00 4.33 -0.12", "N 1.25 3.60 -0.04", "B 3.75 -2.17 0.13", "B 3.74 2.16 0.18", "N -3.76 -0.72 -0.20", "B -3.75 -2.16 -0.12", "N -2.50 -2.89 -0.04", "B -2.51 0.01 -0.26", "N -1.36 -0.81 -0.42", "B -3.75 2.17 -0.15", "N -2.50 1.44 -0.21", "B 0.00 -4.32 0.18", "B -1.23 -2.16 -0.01", "N 0.00 -2.87 0.28"], "top_of_the_path": ["Cl -0.18 -0.05 0.62", "N 1.30 -0.77 0.26", "B -1.24 2.19 0.42", "N 0.02 1.71 1.08", "N -1.24 3.63 0.31", "B 1.20 -2.19 -0.11", "N 2.48 -2.87 -0.11", "B 2.51 0.03 0.33", "N 3.73 -0.71 0.15", "B 1.29 2.26 0.69", "N 2.50 1.46 0.52", "B 0.01 4.36 0.34", "N 1.27 3.67 0.45", "B 3.73 -2.15 0.01", "B 3.76 2.18 0.34", "N -3.77 -0.74 -0.40", "B -3.77 -2.19 -0.37", "N -2.55 -2.95 -0.42", "B -2.48 -0.07 -0.52", "N -1.40 -0.86 -1.00", "B -3.68 2.12 -0.03", "N -2.39 1.38 -0.03", "B -0.01 -4.33 -0.26", "B -1.32 -2.21 -0.64", "N -0.03 -2.89 -0.35"]}, "run_times": ["r²SCAN+rVV10 relaxations of the perfect sheet's unit in VASP, at eight lattice constants (2 atoms): 412 s on 8 vCPUs (AMD EPYC).", "r²SCAN+rVV10 relaxation in VASP, with any trials of other spin states, 7 runs (71 to 72 atoms): 929 to 5,324 s each on 16 vCPUs (AMD EPYC, Intel Xeon).", "a search for resting places and paths, by the learned potential PET-MAD-S 1.6 (72 atoms): 1,053 s on 8 vCPUs (Intel Xeon).", "r²SCAN+rVV10 relaxation of one image across its path, in VASP, 3 runs (72 atoms): 493 to 1,407 s each on 16 vCPUs (AMD EPYC, Intel Xeon).", "r²SCAN+rVV10 search for a saddle in VASP, with the guest's vibrations and any trials of other spin states there (72 atoms): 1,224 s on 16 vCPUs (Intel Xeon).", "single points in VASP, with any trials of other spin states, by r²SCAN+rVV10, rev-vdW-DF2, RPBE+D3(0), 3 runs (71 to 72 atoms): 1,008 to 1,707 s each on 16 vCPUs (AMD EPYC).", "single points in VASP, with any trials of other spin states, by r²SCAN+rVV10, HSE06+D3(BJ), 3 runs (71 to 72 atoms): 492 to 1,649 s each on 32 vCPUs (AMD EPYC).", "single points in VASP, with any trials of other spin states, by r²SCAN+rVV10 (71 atoms): 1,337 s on 16 vCPUs (AMD EPYC).", "the guest's vibrations by finite differences, in r²SCAN+rVV10, in VASP (72 atoms): 1,076 s on 16 vCPUs (Intel Xeon).", "single points in VASP, with any trials of other spin states, by r²SCAN+rVV10, rev-vdW-DF2, RPBE+D3(0), 2 runs (1 to 2 atoms): 132 to 431 s each on 8 vCPUs (AMD EPYC).", "single points in VASP, with any trials of other spin states, by r²SCAN+rVV10, HSE06+D3(BJ), 2 runs (1 to 2 atoms): 121 to 284 s each on 8 vCPUs (AMD EPYC).", "single points in VASP, with any trials of other spin states, by r²SCAN+rVV10 (1 atoms): 139 s on 8 vCPUs (AMD EPYC).", "r²SCAN+rVV10 relaxation in VASP, with any trials of other spin states (2 atoms): 203 s on 8 vCPUs (Intel Xeon)."]}